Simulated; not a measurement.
{"formula": "SrLa5In6", "space_group": "Immm", "property": "relaxed structure and formation energy", "method": {"name": "r²SCAN", "program": "dft", "known_error": "On alloys and other crystals with few anions or none in our tests, it missed measured formation enthalpies by 0.05 eV per atom and volumes by 1.5% on average. Its competing phases and elements may have used any of our builds. Put on one zero, their energies agreed within 0.13 meV per atom in nine of ten, but about one magnetic run in fifty ended in another state."}, "notes": ["The hull is built from a list of measured and predicted phases of these elements, in the same method. Most of those were relaxed by a learned potential and then loosely by DFT, which in a few left the potential's cell as it was.", "The states at the Fermi level are averaged over about 0.1 eV.", "A label such as La1 counts that element's sites, in the structure's order.", "The formation energy is relative to fcc Sr (ferromagnetic in r²SCAN, unlike the real metal; the moments lower that metal by about 8 meV per Sr atom), double hcp La and tetragonal In.", "Our list of phases has no other structure of this formula, so none was compared."], "values": {"formation_energy_eV_per_atom": -0.617, "energy_above_hull_meV_per_atom": 27, "cohesive_energy_eV_per_atom": 3.6, "band_gap_eV": 0.0, "states_at_fermi_level_per_eV_per_atom": 0.59, "unenhanced_sommerfeld_coefficient_mJ_per_K2_per_mol_of_atoms": 1.4, "density_g_per_cm3": 6.49, "volume_Å3_per_atom": 31.35, "magnetic_order": "none", "dimensions_of_bonding": 3, "is_polar": false, "nearest_neighbours_Å": {"La–In": 3.39, "Sr–In": 3.48}, "neighbours": {"Sr": "8 In (4 at 3.48 and 4 at 3.49 Å) and 6 La (4 at 3.89 and 2 at 3.96 Å)", "La1": "8 In (4 at 3.39 and 4 at 3.44 Å), 2 Sr at 3.96 Å and 4 La at 4.03 Å", "La2": "8 In (2 at 3.40, 4 at 3.41 and 2 at 3.46 Å) and 6 La (2 at 3.96, 2 at 4.01 and 2 at 4.03 Å)", "La3": "8 In (2 at 3.40, 4 at 3.46 and 2 at 3.51 Å), 2 Sr at 3.89 Å and 4 La (2 at 3.96 and 2 at 4.01 Å)", "In1": "6 La (2 at 3.39, 2 at 3.40 and 2 at 3.46 Å) and 2 Sr at 3.49 Å", "In2": "7 La at 3.40 to 3.51 Å and 1 Sr at 3.48 Å"}, "shortest_distances_of_other_pairs_Å": {"In–In": 3.79}, "lowest_mixture_of_other_formulas": [{"formula": "LaIn", "space_group": "I4/mmm", "share_of_atoms": 0.833, "formation_energy_eV_per_atom": -0.66, "structure_is_from": "our own calculations"}, {"formula": "SrIn", "space_group": "Fdd2", "share_of_atoms": 0.167, "formation_energy_eV_per_atom": -0.564, "structure_is_from": "the Materials Project"}], "energy_above_that_mixture_meV_per_atom": 27}, "structure": {"cell": {"a": 5.615, "b": 7.919, "c": 16.922}, "sites": [["Sr", "2a", 0, 0, 0], ["La", "2d", 0.5, 0, 0.5], ["La", "4i", 0, 0, 0.3289], ["La", "4j", 0.5, 0, 0.1593], ["In", "4h", 0, 0.2392, 0.5], ["In", "8l", 0, 0.2552, 0.1677]], "relaxed_in": "r²SCAN", "before_relaxation": {"source": "a calculated one from the Alexandria database", "space_group": "Immm", "cell": {"a": 5.612, "b": 7.914, "c": 16.934}, "sites": [["Sr", "2a", 0, 0, 0], ["La", "2d", 0.5, 0, 0.5], ["La", "4i", 0, 0, 0.3302], ["La", "4j", 0.5, 0, 0.1612], ["In", "4h", 0, 0.2417, 0.5], ["In", "8l", 0, 0.2539, 0.1675]]}}, "notes_on_the_results": {"notes": ["DFT reaches this structure both by itself and after a learned potential has taken the relaxation's first steps. No distortion of lower symmetry was looked for, except any that an order of spins or orbitals brings, so the crystal may be unstable against one.", "The relaxed crystal is itself among the listed phases, one from Alexandria.", "No lower state came from starting with parallel or opposed spins."]}, "run_times": {"relaxation_and_ground_state": ["The learned potential PET-MAD, first guess at the structure, which DFT may not use (12 atoms): 10 s on 4 vCPUs (AMD EPYC).", "r²SCAN single point, 3 runs (12 atoms): from 16 s (120 k-points, light settings) to 28 s (24 k-points, spin-polarised) on 4 vCPUs (AMD EPYC), summing to 68 s.", "r²SCAN single point, 9 runs (12 atoms): from 10 s to 18 s (both of those: 120 k-points, spin-polarised, light settings) on 16 vCPUs (AMD EPYC), summing to 1.9 min.", "r²SCAN relaxation, 3 runs (12 atoms): from 9 s (48 k-points, 2 steps) to 18 s (120 k-points, 6 steps) on 16 vCPUs (AMD EPYC), summing to 40 s.", "r²SCAN single point with band energies (12 atoms, 135 k-points, bands at 116 k-points): 19 s on 16 vCPUs (AMD EPYC).", "Together these used 52 vCPU-minutes."]}}